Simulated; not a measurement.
{"formula": "Cs2La2ZrSe6", "space_group": "C2/m", "property": "Bader charges", "method": {"name": "r²SCAN+rVV10, with Bader's analysis of the density", "program": "our DFT code", "known_error": "In our tests on over 100 crystals, our DFT code's and VASP's mean charges of an element differed by 0.01 e in the median, and by about 0.3 e at most, in perchlorates, where our DFT code's match a calculation with all the electrons."}, "notes": ["A Bader charge is not an oxidation state: in a salt it's usually smaller, and in an alloy it also counts how the atoms share the space.", "Our own script averages the atoms' charges, and gives any maximum of the density on a bond between two like atoms of a non-metal or metalloid to those atoms.", "The remaining notes are on the crystal's structure and ground state.", "The gap in r²SCAN+rVV10 is typically 20 to 30% too narrow, by our tests."], "values": {"mean_charges_e": {"Cs": 0.8, "La": 1.84, "Zr": 2.09, "Se": -1.23}, "mean_basin_volumes_Å3": {"Cs": 39.1, "La": 22.2, "Zr": 13.8, "Se": 39.2}}, "structure": {"cell": {"a": 7.393, "b": 12.658, "c": 8.8, "beta": 106.87}, "sites": [["Cs", "4g", 0, 0.1729, 0], ["La", "4h", 0, 0.3336, 0.5], ["Zr", "2c", 0, 0, 0.5], ["Se", "4i", 0.2389, 0, 0.3152], ["Se", "8j", 0.2179, 0.1524, 0.6859]], "relaxed_in": "r²SCAN+rVV10", "starting_structure": "a calculated one from the Alexandria database"}, "ground_state": {"method": "r²SCAN+rVV10", "program": "our DFT code", "energy_above_hull_meV_per_atom": 42, "magnetic_order": "none"}, "notes_on_the_results": {"notes": ["The basins leave out 6% of the cell, where the density is under 0.001 electrons per bohr³."]}, "run_times": {"this_property": ["Our DFT code, r²SCAN+rVV10 single point with Bader charges (11 atoms, 100 k-points): 16 s on 16 vCPUs (Intel Xeon)."]}}